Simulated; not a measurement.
{"formula": "La3CuGeSe7", "space_group": "P6_3", "property": "point defect", "of": {"defect": "Zr on La's site"}, "method": {"name": "HSE06 supercell at one k-point, with the atoms held where r²SCAN+rVV10 left them after a search in PBEsol, and corrected for its size", "program": "VASP 6.6.1, with our DFT code for the band gap and the permittivities, and pydefect 0.10.1 for the correction"}, "notes": ["Charges from +1 to −3 were calculated, in a supercell of 48 atoms whose images lie 10.7 Å apart. There, at one mean-value k-point, away from Γ, VASP relaxed 20 defect structures with PBEsol, and then, with r²SCAN+rVV10, the best at each charge that the defect held. A relaxation stops, often at its first step in the second functional, once it is predicted to gain under 4 meV more in the first or 8 meV in the second, and that gain is counted. One that runs out of steps may have up to 50 meV left. The size correction (after Kumagai and Oba) uses a static permittivity of 15.0 to 16.9 by axis.", "Each charge's spin was chosen at a k-point that splits degenerate levels, and in PBEsol unless another came close there, so a higher one may be the true one. Only the nearest neighbours are listed, so longer bonds may be left out.", "The remaining notes are on the crystal's structure and ground state.", "r²SCAN+rVV10 puts Cu's and Ag's filled d levels too high, so such a compound's gap is typically 0.6 to 1.1 eV too narrow, and can close."], "caution": "Some of these results are doubtful; see the notes after them.", "structure": {"cell": {"a": 10.718, "c": 6.154}, "sites": [["La", "6c", 0.1306, 0.3562, 0], ["Cu", "2a", 0, 0, 0.0274], ["Ge", "2b", "1/3", "2/3", 0.4147], ["Se", "2b", "1/3", "2/3", 0.7924], ["Se", "6c", 0.0926, 0.2524, 0.5165], ["Se", "6c", 0.1006, 0.5797, 0.2644]], "relaxed_in": "r²SCAN+rVV10", "starting_structure": "a measured one from the Crystallography Open Database"}, "values": {"host_band_gap_eV": 2.15, "stable_charges": null, "transition_levels": [{"charges": "+1/0", "above_valence_band_eV": 1.64, "below_conduction_band_eV": 0.51}, {"charges": "0/-3", "above_valence_band_eV": null, "below_conduction_band_eV": null}]}, "ground_state": {"method": "r²SCAN+rVV10", "program": "our DFT code", "energy_above_hull_meV_per_atom": 0, "magnetic_order": "none"}, "notes_on_the_results": {"notes": ["VASP then ran HSE06 on six of the defect's structures and on the perfect cell, with the atoms held. Those are the states that were stable in r²SCAN or might become so, with any other spin that lay lowest in PBEsol but that neither of the two could hold, and the hybrid hasn't tested any other charge. The valence-band top is the perfect cell's highest level, moved by r²SCAN's step from its k-point to the true top, and the gap of 2.1 eV is HSE06's by our DFT code.", "The study in r²SCAN has these doubts. The closed shell at a charge of −1 came out unstable beside a stable open one, from whose structure it wasn't started. So a lower form or spin of it may have been missed, and its energy and levels aren't settled. The hybrid ran only on its structures, so a level beside a charge of −1 isn't settled here either.", "As the Fermi level rises through the gap, the defect's charge seems to go from +1 to 0, then −3. (+1/0) lies 1.64 eV above the valence-band top and 0.51 eV below the conduction-band bottom. (0/−3) isn't settled, and came out 1.99 eV above the valence-band top and 0.16 eV below the conduction-band bottom. It takes more than one electron at once (negative U), and there the charge −1 lies 0.18 eV higher and −2 lies 0.25 eV higher.", "Counting from the valence-band top, the study from r²SCAN+rVV10's energies, in the same gap, has (+1/0) at 1.63 eV; (0/−3) at 1.82 eV. Not all of that study's levels are settled.", "At a charge of +1, it has 8 Se at 2.72 to 3.18 Å and 1 Cu at 3.11 Å, where La had 8 Se at 2.98 to 3.32 Å and 1 Cu at 3.35 Å. At a charge of 0, with one unpaired electron and 87% of the atoms' spin on one Zr, it has 8 Se at 2.85 to 3.24 Å and 1 Cu at 3.28 Å, where La had 8 Se at 2.98 to 3.32 Å and 1 Cu at 3.35 Å. At a charge of −3, it has 8 Se at 2.76 to 3.37 Å and 1 Cu at 3.23 Å, where La had 8 Se at 2.98 to 3.32 Å and 1 Cu at 3.35 Å.", "Where Zr has a partly filled d or f shell, its levels are less sure, since its structures and spins come from semilocal functionals, and a hybrid too can misplace such a shell. Much of the conduction-band bottom lies on La, whose 4f levels r²SCAN+rVV10 misplaces, so the defect's levels are less sure than usual. That near the conduction-band bottom, and at so high a charge, (0/−3) may not lie in the gap at all, given the error of the correction for the cell's size. At a charge of −1 the extra electrons spread widely from each of the search's usual starting structures that settled in PBEsol, whose conduction band lies too low. So four distorted starting structures were relaxed again at a k-point where that band lies 0.26 eV higher. The lowest structure that kept those electrons localised was relaxed in r²SCAN+rVV10 at the usual k-point, and kept them there too."], "on_the_method": {"known_error": "Twenty donors' levels were 0.13 eV from measured ones on average, but the eight deeper than 0.1 eV were 0.3 off and the worst 1.2."}}, "run_times": {"this_property": ["Our DFT code, r²SCAN single point (24 atoms, 36 k-points): 44 s on 4 vCPUs (AMD EPYC).", "Our DFT code, r²SCAN single point (24 atoms, 96 k-points): 24 s on 16 vCPUs (AMD EPYC).", "Our DFT code, r²SCAN single point with band energies, 2 runs (24 atoms, 36 k-points): 26 s (bands at 18 k-points) and 40 s (bands at 38 k-points) on 16 vCPUs (AMD EPYC).", "Our DFT code, HSE06 single point with band energies (24 atoms, 36 k-points, bands at 4 k-points): 9.7 min on 32 vCPUs (AMD EPYC).", "Our DFT code, r²SCAN single point with band energies (24 atoms, 45 k-points, bands at 4 k-points): 46 s on 4 vCPUs (AMD EPYC).", "Our DFT code, r²SCAN DFPT Γ-point phonons, permittivity and Born charges with their ground state (24 atoms, 45 k-points, further k-points of its own for the field's response): 3.2 min on 16 vCPUs (AMD EPYC).", "pydefect, finite-size charge corrections, 29 runs: 1 to 3 s each on 4 vCPUs (AMD EPYC), summing to 60 s.", "Its runs, timed or not, include those on the perfect crystal, and the semilocal search for the defect's structures."]}}